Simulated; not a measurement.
{"material": "amorphous SiO₂/largely crystalline HfO₂ with an oxide layer of 50% Ce and 50% Sc", "family": "dipole layers between amorphous silica and largely crystalline hafnia", "design": {"dopant": "Sc", "codopant": "Ce", "share": 50}, "added_cations_1e14_per_cm2": {"Ce": 3.63, "Sc": 3.63}, "method": "Learned potentials made this structure. NEP89 quenched the two films, and PET-MAD relaxed them, and then, with every mass set to 25 u, melted the middle of the stack at 5000 K, held it at 3200 K for 4.5 ps, cooled it to 1400 K in 9 ps and then to 100 K, and relaxed it. r²SCAN at 500 eV (PAW, Γ point, dipole correction) then relaxed it for up to 12 steps, towards 0.12 eV/Å. Atoms tagged 0 stayed where the potentials put them, and those tagged 2 moved as one body. The undoped stacks' and crystalline oxides' values were calculated beforehand in the DFT code, with the same PAW files. A threshold shift is the vacuum step of a blank, which is the same stack with a layer of HfO₂, less this stack's.", "check_against_measurements": "This method missed its check: for six elements, differences between mean shifts were 0.32 V off, where 0.25 was allowed and predicting no change gives 0.44. That supports a large change's direction, and not its size. The other quantities are unchecked. No measured shift was compared for Ce. Measured with Sc alone, in other stacks: −0.05 V for a whole film of its oxide, with fixed charge taken out (Adachi et al., ECS Transactions 11(4), 157, 2007).", "limits": "There is no silicon channel, gate metal or fixed charge, and the layer was put at the interface by hand. The potentials have no explicit long-range electrostatics. PET-MAD's energies favour large dipoles more than r²SCAN's do, so it probably exaggerates differences between layers. The slab's free faces can set its gap. The melt's height is fixed by an assumed volume for each oxide, which the added thickness mostly repeats.", "note": "This is one small glass. Its step scatters from glass to glass by 0.6 to 1.2 V, depending on the layer, so only the mean of many is a prediction. A state's shares are as the DFT code divides it among the atoms, and another division would give other shares.", "zero_of_the_shifts": "The blank only adds HfO₂ to HfO₂, which should shift nothing, yet its vacuum step lies 0.26 ± 0.05 V from that of the stack with no layer, for an unknown cause. So the zero of these shifts is unsure by about that much, and those from the blank were mostly more negative than the measured ones.", "threshold_shift_of_all_cells_V": {"mean": -0.417, "standard_error": 0.062, "cells": 126, "mean_from_the_stack_with_no_layer": -0.152}, "r2SCAN": {"vacuum_step_hafnia_less_silica_eV": -2.184, "slab_gap_eV": 1.705, "highest_filled_state_shares": {"Si": 0.01, "O": 0.91, "Hf": 0.02, "Ce": 0.06, "Sc": 0.01}, "lowest_empty_state_shares": {"Si": 0.0, "O": 0.03, "Hf": 0.0, "Ce": 0.96, "Sc": 0.0}, "threshold_shift_V": 0.658, "largest_force_left_eV_per_angstrom": 0.116, "dopants": {"Ce": {"effective_coordination_number": 5.3, "oxygen_bond_angstrom": 2.242, "share_of_its_oxygens_on_Si": 0.47, "share_of_its_oxygens_on_Hf": 0.41}, "Sc": {"effective_coordination_number": 4.84, "oxygen_bond_angstrom": 2.075, "share_of_its_oxygens_on_Si": 0.33, "share_of_its_oxygens_on_Hf": 0.67}}, "Si_O_Si_bridges": 40, "oxygens_on_one_Si": 16, "O_O_bonds": 0}, "structure_from_the_learned_potentials": {"cell_angstrom": [10.5, 10.5, 29.0], "elements": "Si Si O O Si O Si O Si Si O O O O O O Si O O Si O O Si O O O O O Si O O O O Si O O Si Si O O Si O Si Si O O Si Si O O O O O O Si O O O O O O O Si O O Si O Si Si O O Si O O O Hf Hf O Hf Hf O Hf Hf O O O O O O Hf O O O O O O O O O Hf Hf O O O Hf Hf O O O Hf O O O O Hf O Hf O O Hf Hf O Hf Hf Hf Hf O O O O O Hf O Hf O O O O O Hf O O O Hf O Ce O Sc Ce O O Sc O O Ce O Sc O O O Ce O Sc O O O", "tags": "1010111100011110001000011011000000011001111000111010100111000110000100011122122211121221221112212221211211121222212111221211212111222211212111221111111111111111111111", "positions_angstrom": [[0.214, 5.006, 11.101], [3.743, 7.962, 6.224], [8.95, 7.697, 13.108], [6.683, 7.696, 8.119], [9.491, 7.69, 16.694], [1.317, 7.978, 9.471], [6.354, 9.722, 12.153], [2.688, 5.606, 9.195], [7.82, 4.75, 7.277], [2.595, 2.684, 7.553], [5.491, 1.182, 6.39], [1.779, 5.176, 11.632], [6.564, 5.758, 13.178], [5.523, 0.133, 13.216], [6.001, 9.941, 10.568], [7.615, 5.301, 8.795], [2.109, 6.927, 8.533], [10.08, 1.79, 8.39], [6.276, 6.613, 10.579], [6.416, 6.373, 9.003], [4.412, 10.348, 8.352], [3.906, 3.559, 7.872], [4.159, 0.345, 6.816], [7.962, 10.032, 12.316], [5.981, 8.216, 12.575], [9.396, 4.462, 7.113], [3.701, 3.947, 13.048], [4.288, 1.316, 10.665], [6.806, 7.455, 6.507], [1.114, 6.364, 7.401], [6.284, 1.548, 8.887], [2.072, 2.208, 8.989], [2.573, 7.153, 5.372], [4.028, 4.717, 8.993], [5.128, 5.672, 8.34], [0.171, 3.633, 10.216], [10.192, 7.742, 9.565], [6.64, 1.864, 7.321], [7.368, 5.939, 6.251], [4.161, 6.355, 12.142], [0.645, 0.716, 12.384], [9.749, 4.943, 12.383], [9.223, 8.969, 12.213], [9.496, 8.738, 6.579], [3.752, 9.564, 5.924], [1.523, 3.654, 6.88], [3.376, 4.954, 11.828], [0.568, 2.194, 9.617], [4.192, 4.257, 10.542], [0.493, 5.216, 5.184], [9.362, 6.354, 15.81], [6.892, 3.44, 7.044], [1.298, 5.21, 16.376], [9.544, 8.254, 8.14], [1.056, 6.641, 5.809], [10.186, 6.184, 10.07], [9.412, 8.635, 10.636], [0.504, 1.113, 10.822], [3.296, 7.754, 7.788], [2.926, 1.389, 6.663], [8.011, 1.134, 6.924], [2.109, 0.836, 13.028], [2.503, 4.106, 16.378], [10.473, 7.84, 5.627], [5.292, 7.533, 5.891], [9.605, 1.288, 6.896], [10.063, 10.273, 6.514], [5.225, 0.528, 9.621], [0.107, 3.94, 6.176], [7.954, 8.522, 6.037], [10.096, 2.412, 5.787], [5.76, 6.698, 12.118], [3.127, 5.825, 19.882], [0.219, 7.492, 17.93], [1.851, 4.078, 21.999], [8.57, 0.576, 23.381], [6.928, 2.301, 18.249], [4.569, 7.582, 21.806], [3.324, 0.579, 23.391], [5.984, 2.328, 22.28], [5.691, 5.835, 20.121], [1.792, 9.39, 18.322], [1.7, 2.272, 18.526], [9.821, 4.081, 21.795], [8.402, 2.404, 19.799], [9.82, 0.58, 21.799], [4.62, 2.332, 23.757], [5.696, 9.399, 20.12], [4.569, 0.582, 21.803], [0.737, 5.829, 22.281], [6.324, 2.804, 13.368], [0.315, 4.047, 18.304], [5.715, 2.252, 20.058], [9.818, 7.58, 21.796], [1.85, 7.581, 22.001], [4.291, 1.808, 14.905], [9.868, 2.331, 23.755], [7.428, 9.33, 23.805], [7.427, 5.824, 23.81], [5.593, 0.493, 15.628], [5.984, 9.329, 22.283], [6.543, 2.417, 16.231], [5.677, 4.088, 18.26], [2.177, 2.329, 23.816], [9.504, 7.628, 19.721], [9.495, 0.587, 19.643], [2.885, 0.617, 18.252], [2.178, 9.329, 23.815], [0.435, 5.941, 20.106], [3.322, 7.579, 23.392], [7.099, 0.578, 21.989], [4.57, 4.086, 21.805], [1.849, 0.579, 22.002], [0.426, 2.26, 20.156], [0.737, 2.328, 22.284], [3.185, 2.399, 19.93], [6.838, 5.793, 18.266], [5.096, 9.088, 15.966], [9.869, 9.325, 23.755], [8.573, 7.575, 23.382], [9.435, 4.111, 19.727], [7.426, 2.326, 23.804], [4.364, 0.582, 19.661], [4.27, 7.561, 19.742], [0.736, 9.328, 22.284], [1.616, 5.857, 18.433], [7.1, 4.079, 21.99], [8.269, 4.174, 14.852], [6.162, 5.984, 16.312], [0.393, 0.602, 18.113], [7.096, 7.577, 21.997], [3.322, 4.078, 23.392], [9.868, 5.826, 23.752], [8.572, 4.076, 23.38], [0.464, 9.256, 20.009], [5.574, 0.589, 17.943], [4.619, 5.83, 23.767], [8.408, 9.293, 19.935], [2.176, 5.829, 23.812], [4.323, 4.1, 19.726], [3.194, 9.269, 19.84], [8.372, 5.898, 19.761], [4.621, 9.331, 23.761], [5.982, 5.826, 22.288], [2.92, 7.48, 17.938], [5.719, 4.144, 14.86], [5.616, 7.577, 18.235], [4.642, 7.326, 16.434], [8.213, 2.005, 14.226], [9.693, 9.127, 16.06], [8.22, 4.174, 17.876], [6.948, 9.401, 18.484], [3.762, 4.803, 15.688], [0.108, 9.7, 12.666], [4.083, 1.78, 12.749], [8.079, 0.566, 18.173], [9.677, 4.238, 16.367], [1.917, 2.593, 16.38], [9.702, 2.222, 15.996], [10.197, 1.57, 13.398], [0.476, 0.458, 15.614], [2.886, 4.142, 18.059], [8.619, 5.886, 13.68], [8.235, 7.682, 17.834], [7.476, 0.292, 15.097], [1.839, 9.652, 16.31]]}, "structure_after_r2SCAN": {"cell_angstrom": [10.5, 10.5, 29.0], "elements": "Si Si O O Si O Si O Si Si O O O O O O Si O O Si O O Si O O O O O Si O O O O Si O O Si Si O O Si O Si Si O O Si Si O O O O O O Si O O O O O O O Si O O Si O Si Si O O Si O O O Hf Hf O Hf Hf O Hf Hf O O O O O O Hf O O O O O O O O O Hf Hf O O O Hf Hf O O O Hf O O O O Hf O Hf O O Hf Hf O Hf Hf Hf Hf O O O O O Hf O Hf O O O O O Hf O O O Hf O Ce O Sc Ce O O Sc O O Ce O Sc O O O Ce O Sc O O O", "tags": "1010111100011110001000011011000000011001111000111010100111000110000100011122122211121221221112212221211211121222212111221211212111222211212111221111111111111111111111", "positions_angstrom": [[0.164, 5.013, 11.064], [3.743, 7.962, 6.224], [8.84, 7.761, 13.027], [6.683, 7.696, 8.119], [9.466, 7.762, 16.393], [1.323, 7.967, 9.484], [6.289, 9.751, 12.108], [2.686, 5.601, 9.188], [7.82, 4.75, 7.277], [2.595, 2.684, 7.553], [5.491, 1.182, 6.39], [1.717, 5.228, 11.592], [6.461, 5.79, 13.088], [5.471, 0.193, 13.152], [5.92, 9.944, 10.542], [7.615, 5.301, 8.795], [2.109, 6.927, 8.533], [10.08, 1.79, 8.39], [6.273, 6.671, 10.562], [6.416, 6.373, 9.003], [4.412, 10.348, 8.352], [3.906, 3.559, 7.872], [4.159, 0.345, 6.816], [7.893, 10.08, 12.213], [5.891, 8.264, 12.571], [9.396, 4.462, 7.113], [3.607, 4.045, 13.039], [4.235, 1.36, 10.593], [6.806, 7.455, 6.507], [1.114, 6.364, 7.401], [6.284, 1.548, 8.887], [2.072, 2.208, 8.989], [2.573, 7.153, 5.372], [4.028, 4.717, 8.993], [5.128, 5.672, 8.34], [0.155, 3.606, 10.232], [10.198, 7.753, 9.554], [6.64, 1.864, 7.321], [7.368, 5.939, 6.251], [4.078, 6.44, 12.036], [0.619, 0.764, 12.281], [9.689, 4.946, 12.333], [9.167, 9.034, 12.171], [9.496, 8.738, 6.579], [3.752, 9.564, 5.924], [1.523, 3.654, 6.88], [3.31, 5.02, 11.789], [0.572, 2.192, 9.588], [4.158, 4.261, 10.554], [0.493, 5.216, 5.184], [9.326, 6.399, 15.557], [6.892, 3.44, 7.044], [1.253, 5.355, 16.089], [9.544, 8.254, 8.14], [1.056, 6.641, 5.809], [10.14, 6.191, 10.039], [9.474, 8.698, 10.622], [0.552, 1.02, 10.703], [3.296, 7.754, 7.788], [2.926, 1.389, 6.663], [8.011, 1.134, 6.924], [2.044, 0.854, 13.012], [2.482, 4.286, 16.07], [10.473, 7.84, 5.627], [5.292, 7.533, 5.891], [9.605, 1.288, 6.896], [10.063, 10.273, 6.514], [5.197, 0.552, 9.596], [0.107, 3.94, 6.176], [7.954, 8.522, 6.037], [10.096, 2.412, 5.787], [5.678, 6.76, 12.057], [3.098, 5.922, 19.577], [0.187, 7.582, 17.618], [1.811, 4.171, 21.666], [8.53, 0.67, 23.048], [6.921, 2.381, 17.964], [4.529, 7.675, 21.473], [3.284, 0.672, 23.058], [5.945, 2.421, 21.948], [5.662, 5.906, 19.801], [1.772, 9.498, 17.998], [1.681, 2.378, 18.183], [9.781, 4.174, 21.462], [8.38, 2.477, 19.506], [9.78, 0.673, 21.466], [4.58, 2.425, 23.424], [5.661, 9.486, 19.796], [4.53, 0.676, 21.47], [0.697, 5.922, 21.948], [6.227, 2.876, 13.144], [0.287, 4.134, 17.988], [5.683, 2.361, 19.743], [9.779, 7.673, 21.463], [1.81, 7.674, 21.668], [4.27, 1.92, 14.785], [9.828, 2.424, 23.422], [7.388, 9.423, 23.472], [7.387, 5.918, 23.477], [5.61, 0.547, 15.359], [5.945, 9.422, 21.95], [6.558, 2.472, 15.955], [5.635, 4.175, 17.899], [2.137, 2.422, 23.483], [9.466, 7.723, 19.399], [9.476, 0.666, 19.311], [2.865, 0.722, 17.914], [2.138, 9.422, 23.482], [0.404, 6.032, 19.788], [3.282, 7.672, 23.06], [7.059, 0.672, 21.656], [4.53, 4.179, 21.472], [1.81, 0.672, 21.67], [0.407, 2.35, 19.82], [0.697, 2.422, 21.952], [3.153, 2.502, 19.591], [6.825, 5.868, 17.963], [5.137, 9.149, 15.749], [9.829, 9.418, 23.422], [8.534, 7.668, 23.049], [9.406, 4.194, 19.403], [7.386, 2.419, 23.471], [4.329, 0.68, 19.329], [4.235, 7.658, 19.416], [0.696, 9.421, 21.951], [1.592, 5.974, 18.129], [7.06, 4.172, 21.658], [8.169, 4.224, 14.672], [6.195, 6.088, 16.018], [0.379, 0.689, 17.782], [7.056, 7.67, 21.664], [3.282, 4.172, 23.059], [9.828, 5.919, 23.419], [8.533, 4.169, 23.047], [0.43, 9.351, 19.688], [5.563, 0.67, 17.655], [4.579, 5.923, 23.434], [8.368, 9.378, 19.614], [2.136, 5.922, 23.479], [4.297, 4.198, 19.387], [3.165, 9.377, 19.514], [8.347, 5.993, 19.452], [4.581, 9.424, 23.428], [5.942, 5.92, 21.955], [2.9, 7.582, 17.641], [5.668, 4.202, 14.712], [5.597, 7.636, 17.94], [4.623, 7.372, 16.136], [8.163, 2.112, 13.93], [9.677, 9.188, 15.748], [8.195, 4.233, 17.598], [6.907, 9.477, 18.155], [3.746, 5.109, 15.512], [-0.002, 9.81, 12.728], [4.016, 1.878, 12.639], [8.065, 0.647, 17.858], [9.686, 4.281, 16.081], [1.896, 2.773, 16.039], [9.683, 2.289, 15.709], [10.173, 1.771, 13.123], [0.437, 0.507, 15.291], [2.848, 4.256, 17.757], [8.52, 5.942, 13.555], [8.207, 7.773, 17.519], [7.52, 0.382, 14.864], [1.826, 9.718, 16.001]]}, "run_times": ["melt and quench of 2 cells with the learned potential PET-MAD, 64 runs (166 atoms): 2,159 to 4,455 s each on 4 vCPUs (AMD EPYC, Intel Xeon).", "r²SCAN relaxation, 127 runs (166 atoms): 387 to 5,953 s each on 16 vCPUs (AMD EPYC, Intel Xeon).", "HSE06 single point, 4 runs (166 atoms): 468 to 1,099 s each on 16 vCPUs (AMD EPYC, Intel Xeon)."]}